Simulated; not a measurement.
{"formula": "ZnInGaO4", "space_group": "R3m", "property": "a dopant's or impurity's charge states, levels and formation energy", "of": {"defect": "interstitial Ti"}, "series": ["Guests between the atoms in ZnInGaO4 (R3m)", "Ti between the atoms in different crystals"], "results": {"r²SCAN": {"method": {"name": "r²SCAN supercell at one k-point, searched from several starting structures in PBEsol, corrected for its size, and set against HSE06's band edges, with the energies of the states that are stable or nearly so from a larger supercell of 175 atoms", "program": "VASP 6.6.1 for the supercells and the alignment of the band edges, and our DFT code for the host's permittivities, gap in HSE06 and competing phases, with our own scripts for the search, the relaxations and the size correction", "known_error": "As it's run here, against 10 measured levels of interstitials (all in Si or Ge), this method was 0.08 eV off on average, or 7% of the gap (18% at worst), where guessing mid-gap is 27% off. Any that it didn't find in the gap (2) count as at its edge. That passed our mark. The tests of the method as it's run here weren't blind: the calculation, and our rules for which values count, were refined after results on those cases had been seen, though nothing was fitted to them. Formation energies were checked only for 8 interstitial 3d metals in Si, and were 0.43 eV (16%) from measured ones on average, and mostly too low.", "formation_energies": "They are VASP's, all lowered by 0.39 eV, which is our DFT code's difference from it on single points at a charge of +4, each with its own elements. That is because VASP's PAW files here are lighter. The codes' difference can change with the guest's valence and bonds, so at another charge most of that shift may not apply."}, "values": {"host_band_gap_in_HSE06_eV": 3.03, "stable_charges": [4, 3, 2], "further_charges_may_be_stable": true, "transition_levels": [{"charges": "+4/+3", "rests_on": "the carrier's orbital in the distorted cell without it, which avoids self-interaction", "above_valence_band_eV": 2.07, "below_conduction_band_eV": 0.96, "kind": "electron localised at the defect"}, {"charges": "+3/+2", "above_valence_band_eV": null, "below_conduction_band_eV": null}], "formation_energy_with_fermi_level_at_valence_band_top_eV": {"+4": -7.08, "+3": -5.02, "+2": null}, "formation_energy_with_fermi_level_in_mid_gap_eV": -1.03, "growth_for_these_energies": {"favours_the_defect": "most", "chemical_potentials_from_elements_at_0_K_eV": {"Ti": -3.92}, "in_equilibrium_with": ["the phases into which the crystal would decompose, in its place", "solid InO from Alexandria", "solid ZnO from the Materials Project", "solid In₂O₃ from the Materials Project", "solid Zn₂Ti₃O₈ from the Materials Project"]}, "unpaired_electrons": {"+4": 0, "+3": 1}, "capture_of_a_carrier": {"charge_before": 3, "captures": "hole", "zero_phonon_line_eV": 2.07, "relaxation_energy_eV": 1.04, "mean_phonon_energy_meV": 66, "huang_rhys_factor": 15.8, "classical_barrier_to_nonradiative_capture_eV": 0.25, "emission_peak_if_radiative_eV": 1.02, "emission_width_at_300_K_eV": 0.67}}, "bader_charges": {"method": "Bader's partition of r²SCAN's density in our DFT code, on VASP's structures and spins, in units of e. They are usually much smaller than formal charges.", "by_the_cell's_charge": {"+4": {"guest": 2.27, "nearest_neighbours": [{"element": "O", "count": 5, "mean_charge": -1.25, "in_the_perfect_crystal": -1.31}]}}}, "second_code": {"method": "Our DFT code repeated the stable states in r²SCAN as single points on VASP's structures and spins, with its own PAW files and its own energies of the elements. It then searched each for a lower electronic state, with the spin free and the atoms held. The structures, the band edges, any change in a larger supercell and any hydrogen-like estimate are taken from the first calculation, so those aren't checked. For a localised carrier only the closed shell at its structure was repeated, since its energy is taken from that.", "levels_above_valence_band": {"(+4/+3)": {"VASP_eV": 2.07, "dft_eV": 2.15, "difference_as_percent_of_the_gap": 2.6}}, "formation_energy_from_the_elements_in_mid_gap": {"VASP_eV": -4.56, "dft_eV": -4.96, "difference_as_percent": -8.6}, "search_by_charge": {"+4": "It found no state more than 0.05 eV lower."}}}, "HSE06": {"method": {"name": "HSE06 supercell at one k-point, with the atoms relaxed from where r²SCAN left them after a search in PBEsol, and corrected for its size, with r²SCAN's changes of energy in a larger supercell of 175 atoms", "program": "Our DFT code, after the semilocal runs in VASP 6.6.1, with our own scripts for the search, the relaxations and the size correction", "known_error": "As it's run here, against 9 measured levels of interstitials (all in Si or Ge), this method was 0.13 eV off on average, or 12% of the gap (28% at worst), where guessing mid-gap is 26% off. Any that it didn't find in the gap (2) count as at its edge. That missed our pass mark, since it lacked over a fifth of the levels. It gave no value for 1 more. The tests of the method as it's run here weren't blind: the calculation, and our rules for which values count, were refined after results on those cases had been seen, though nothing was fitted to them."}, "values": {"host_band_gap_eV": 3.06, "stable_charges": null, "transition_levels": [{"charges": "+4/+3", "above_valence_band_eV": 2.5, "below_conduction_band_eV": 0.56}, {"charges": "+3/+2", "above_valence_band_eV": null, "below_conduction_band_eV": null}, {"charges": "+2/+1", "above_valence_band_eV": null, "below_conduction_band_eV": null}, {"charges": "+1/0", "above_valence_band_eV": null, "below_conduction_band_eV": null}], "capture_of_a_carrier": {"charge_before": 3, "captures": "hole", "zero_phonon_line_eV": 2.5, "relaxation_energy_eV": 1.27, "mean_phonon_energy_meV": 68, "huang_rhys_factor": 18.6, "classical_barrier_to_nonradiative_capture_eV": 0.3, "emission_peak_if_radiative_eV": 1.23, "emission_width_at_300_K_eV": 0.74}}}, "DD-RSH-CAM": {"method": {"name": "DD-RSH-CAM supercell at one k-point, with the atoms relaxed from where r²SCAN left them after a search in PBEsol, and corrected for its size, with r²SCAN's changes of energy in a larger supercell of 175 atoms", "program": "Our DFT code, after the semilocal runs in VASP 6.6.1, with our own scripts for the search, the relaxations and the size correction", "known_error": "As it's run here, against 9 measured levels of interstitials (all in Si or Ge), this method was 0.23 eV off on average, or 20% of the gap (54% at worst), and mostly too high, where guessing mid-gap is 26% off. Any that it didn't find in the gap (2) count as at its edge. That missed our pass mark, since it lacked over a fifth of the levels. It gave no value for 1 more. The tests of the method as it's run here weren't blind: the calculation, and our rules for which values count, were refined after results on those cases had been seen, though nothing was fitted to them."}, "values": {"host_band_gap_eV": 4.49, "stable_charges": null, "transition_levels": [{"charges": "+4/+3", "above_valence_band_eV": 3.27, "below_conduction_band_eV": 1.22}, {"charges": "+3/+1", "above_valence_band_eV": null, "below_conduction_band_eV": null}, {"charges": "+1/0", "above_valence_band_eV": null, "below_conduction_band_eV": null}]}}}, "formation_energy_from_the_elements_in_mid_gap": {"about": "The guest comes from its element at 0 K, and any atom that it replaces returns to its own, so no compound limits their chemical potentials. The Fermi level is in the middle of HSE06's gap, and each method has its own lowest charge there. The elements have r²SCAN's structures and magnetic orders in each method, but for weak moments and moves worth under 0.05 eV, and any change that r²SCAN found in a larger supercell is added in each. Unless it's noted otherwise, the r²SCAN and rev-vdW-DF2 values are VASP's, shifted by our DFT code's difference from it on single points in r²SCAN. The HSE06 value comes from the same code and supercells as its levels, with no dispersion forces. The rev-vdW-DF2 value comes from single points in VASP on r²SCAN's structures and spins, at each charge within 0.5 eV of the lowest in r²SCAN. HSE06's and rev-vdW-DF2's formation energies haven't been checked against measurements. The shift of VASP's values is 0.39 eV downwards.", "r²SCAN": {"program": "VASP, shifted towards our DFT code", "charge": 4, "energy_eV": -4.96}, "HSE06": {"no_value": "It isn't settled in this method."}, "rev-vdW-DF2": {"program": "VASP, shifted towards our DFT code", "charge": 4, "energy_eV": -4.67}, "agreement": {"on_the_sign": "they agree", "spread_eV": 0.29, "spread_as_percent_of_the_mean_size": 6}}, "explaining_quantities": {"about": "These are for the first supercell, and the charges that came out stable, except those whose energy is only an estimate. Each functional relaxes from the last one's structure, and stops once it's predicted to gain under 8 meV more (16 in r²SCAN, after its first step), so distances may be a few hundredths of an Å off its own minimum, or still the last one's. One k-point can split bonds that should be equal, by as much as 6% for a soft centre in a narrow gap, and so a splitting of that size doesn't show a real distortion. A guest's move off its site may be false too. Orbitals are Kohn–Sham ones at the supercell's one k-point, which misses the band edges, and count from that functional's own valence-band top with no correction for the cell's charge, so they aren't transition levels. The nearest atoms needn't all be bonded.", "host_band_edges_on_r²SCAN's_structure_with_the_mean_potentials_aligned": {"r²SCAN": {"valence_band_top_eV": 0.0, "conduction_band_bottom_eV": 1.76}, "HSE06": {"valence_band_top_eV": -0.96, "conduction_band_bottom_eV": 2.07}}, "host_static_permittivity_in_r²SCAN_principal_values": [9.4, 9.4, 13.0], "r²SCAN": {"moments_and_shares": "within VASP's atomic spheres", "by_charge": {"+4": {"nearest_atoms_Å": {"O": [1.82, 1.85, 1.89, 1.92, 2.18]}, "largest_move_of_a_host_atom_Å": 2.48, "the_cell's_moment_μB": 0, "highest_filled_orbital": {"eV": -0.36, "percent_on_the_guest": 0}, "lowest_empty_orbital": {"eV": 2.42, "percent_on_the_guest": 2}}, "+3": {"nearest_atoms_Å": {"O": [1.84, 1.97, 1.99, 2.08, 2.14]}, "largest_move_of_a_host_atom_Å": 2.37, "percent_of_the_trapped_carrier_on_the_guest": 88}}}, "HSE06": {"moments_and_shares": "Hirshfeld's and Voronoi's, in our DFT code", "by_charge": {"+4": {"is_settled": false, "nearest_atoms_Å": {"O": [1.8, 1.83, 1.87, 1.9, 2.19]}, "largest_move_of_a_host_atom_Å": 2.49, "the_cell's_moment_μB": 0, "highest_filled_orbital": {"eV": -0.31, "percent_on_the_guest": 0}, "lowest_empty_orbital": {"eV": 3.75, "percent_on_the_guest": 1}}, "+3": {"is_settled": false, "nearest_atoms_Å": {"O": [1.84, 1.97, 1.99, 2.08, 2.14]}, "largest_move_of_a_host_atom_Å": 2.36, "the_cell's_moment_μB": 1, "moment_on_the_guest_μB": 0.87, "highest_filled_orbital": {"eV": 2.54, "percent_on_the_guest": 78}, "lowest_empty_orbital": {"eV": 3.81, "percent_on_the_guest": 1}}}}, "DD-RSH-CAM": {"moments_and_shares": "Hirshfeld's and Voronoi's, in our DFT code", "by_charge": {"+4": {"is_settled": false, "nearest_atoms_Å": {"O": [1.8, 1.83, 1.86, 1.89, 2.19]}, "largest_move_of_a_host_atom_Å": 2.51, "the_cell's_moment_μB": 0, "highest_filled_orbital": {"eV": -0.22, "percent_on_the_guest": 0}, "lowest_empty_orbital": {"eV": 5.22, "percent_on_the_guest": 1}}, "+3": {"is_settled": false, "nearest_atoms_Å": {"O": [1.84, 1.95, 1.99, 2.08, 2.13]}, "largest_move_of_a_host_atom_Å": 2.41, "the_cell's_moment_μB": 1, "moment_on_the_guest_μB": 0.89, "highest_filled_orbital": {"eV": 2.22, "percent_on_the_guest": 77}, "lowest_empty_orbital": {"eV": 5.29, "percent_on_the_guest": 1}}}}}, "structure": {"host": {"relaxed_in": "r²SCAN", "relaxed_by": "our DFT code", "cell": {"a": 3.311, "c": 25.765}, "sites": [["Zn", "3a", 0, 0, 0], ["In", "3a", 0, 0, 0.2157], ["Ga", "3a", 0, 0, 0.4317], ["O", "3a", 0, 0, 0.0977], ["O", "3a", 0, 0, 0.3553], ["O", "3a", 0, 0, 0.5074], ["O", "3a", 0, 0, 0.9235]], "starting_structure": "a calculated one from the Materials Project"}, "defect_in_r²SCAN": {"supercell_vectors_Å": [[-4.966, -8.601, 0.0], [4.966, -8.601, 0.0], [-1.655, -4.779, 8.588]], "the_16_nearest_atoms_from_the_guest_by_charge_Å": {"+4": [["O", -0.02, 1.78, 0.34], ["O", -1.54, -1.01, 0.25], ["O", 1.57, -0.99, 0.34], ["O", 0.02, -0.26, -1.9], ["O", -0.03, -0.09, 2.18], ["Zn", 0.0, -2.33, -1.24], ["Ga", -0.02, 1.82, 2.49], ["Ga", 1.65, -1.06, 2.43], ["Ga", -1.68, -1.05, 2.49], ["Zn", 1.7, 2.77, -0.14], ["Zn", -1.73, 2.78, -0.18], ["Zn", 3.36, -0.05, -0.23], ["Zn", -3.4, -0.04, -0.18], ["Zn", -1.91, -3.02, 0.03], ["Zn", 1.9, -3.04, 0.02], ["In", 0.0, 1.84, -3.17]], "+3": [["O", 0.0, 1.82, 0.31], ["O", -1.57, -1.16, 0.26], ["O", 1.61, -1.13, 0.31], ["O", 0.01, -0.37, -2.04], ["O", -0.01, -0.15, 2.14], ["Zn", 0.0, -2.3, -1.29], ["Ga", -0.01, 1.76, 2.41], ["Ga", 1.66, -1.15, 2.33], ["Ga", -1.67, -1.15, 2.36], ["Zn", 1.71, 2.7, -0.23], ["Zn", -1.72, 2.71, -0.25], ["Zn", -3.34, -0.16, -0.23], ["Zn", 3.34, -0.16, -0.26], ["Zn", 1.88, -3.12, -0.05], ["Zn", -1.88, -3.13, -0.04], ["In", 0.01, 1.74, -3.24]]}}}, "notes": {"on all the methods": ["Charges from +4 to +2 were calculated, in a supercell of 63 atoms whose images lie 9.9 Å apart. There, at one mean-value k-point, away from Γ, VASP relaxed 83 defect structures with PBEsol, and then, with r²SCAN, the best at each charge that the defect held. A relaxation stops, often at its first step in the second functional, once it is predicted to gain under 4 meV more in the first or 8 meV in the second (16 after its first step), and that gain is counted. One that runs out of steps may have up to 50 meV left. The size correction (after Kumagai and Oba) uses a static permittivity of 9.4 to 13.0 by axis. Of the structures in PBEsol, 48 began from random places, at charges of +4 and +2, and ten of these came to no usable end. An earlier best structure at each such charge was also relaxed further in PBEsol, towards a tolerance of 0.2 meV. Where PBEsol left other forms near the best there, the lowest few were relaxed in r²SCAN too. Last, two in PBEsol began from the best structure of a nearby charge. That stage, with its finds carried to nearby charges, lowered the first supercell's own state by 1.10 eV at +4, 1.13 eV at +3 and 0.27 eV at +2.", "Only its likeliest places and some random ones were calculated, so a lower one may have been missed.", "A guest that takes a host atom's site, and leaves that atom between the others, can count as this defect too, but the search often misses such forms. The values aren't compared with those of the two as separate defects, which may cost less.", "At a charge of +4 and +3 it has in effect taken one Zn's site in the first supercell, so the atom without a site is the host's.", "Only the nearest neighbours are listed, so longer bonds may be left out.", "Every value leaves out spin–orbit coupling, which in r²SCAN narrows the host's gap by 0.02 eV (1%).", "The host was relaxed with its symmetry kept. On a coarser k-mesh that both codes took, VASP's gap with the supercell's PAW files differs from our DFT code's in HSE06 by −0.051 eV (−1.7%), and in DD-RSH-CAM by −0.065 eV (−1.5%). The conduction-band bottom is set by our DFT code's gap, so depths below it from VASP's cells would change by as much against VASP's own.", "DD-RSH-CAM's share of exact exchange comes from the electronic permittivity in r²SCAN, and wasn't made self-consistent. Fitted to the screening in the random-phase approximation on r²SCAN's bands, its inverse range is 1.45 Å⁻¹.", "The search can still miss a lower structure. In 91 settled defects of a random sample, twelve further random starting structures at each charge that they held lowered the least energy at some Fermi level by over 0.1 eV in 11, in r²SCAN's first supercell. The median of those falls was 0.4 eV (17% of the gap), and the largest 1.9 eV. Counting unstable charges too, 27 of 424 states fell by over 0.1 eV. This record's search had one more round than was tested there, and how often that still misses a structure wasn't measured.", "At a charge of +2, the search's last stage replaced its earlier state, for a gain of under 0.5 eV. That earlier state could still be the lower in a larger supercell or a hybrid.", "To scale any error here, 0.1 eV is 3.3% of this crystal's gap in HSE06. The tests and other runs of ours that the methods' notes cite mostly used earlier builds of the programs."], "on r²SCAN": ["Aligned by the mean electrostatic potential, HSE06's valence-band top lies 0.96 eV below r²SCAN's, and its conduction-band bottom 0.32 eV above r²SCAN's, whose gap is 1.76 eV with the supercell's settings. Unless it is said below, a deep level stays put while those edges move, so its depth changes by that edge's shift.", "With r²SCAN, VASP also relaxed the states that are stable or nearly so in a larger supercell, of 175 atoms whose images lie 12.8 Å apart, and corrected them likewise. That changed their energies by −0.36 eV at +4 and −0.27 eV at +3 with the electron trapped. The results include those changes, while the structures and the relaxation that follows a capture are the first cell's. Any other charge takes the change of the nearest one that was repeated without a trapped carrier. Counting from the valence-band top, the first cell alone gave (+4/+3) at 1.97 eV; (+3/+2) not settled; (+2/+1) not settled; (+1/0) not settled. A still larger cell might move the formation energy by up to as much again, either way.", "At the level (+4/+3) the electron is localised on a single Ti (one with 5 O neighbours). Its energy is taken from the orbital that it fills, in the distorted cell with that orbital empty, since r²SCAN would spread it out, and moves with the conduction-band bottom from r²SCAN to HSE06. The level (+3/+2) isn't given: a further electron may well be held like the one before it, but this method can't show how deeply. It isn't known whether the defect can turn negative.", "At a charge of +4, it has 5 O at 1.82 to 2.18 Å, and one Zn atom has moved 2.5 Å away from it. At a charge of +3 the defect has the localised electron. 88% of its orbital is on one Ti. The Ti's 5 bonds to O, of 1.82 to 2.18 Å, change by between −0.04 and +0.16 Å.", "At a charge of +2 it or the atoms near it can rearrange, but the best such structure that was found misses being stable by 0.80 eV where it comes nearest: it has 4 O at 1.89 to 2.13 Å.", "These energies put the crystal 22 meV per atom above its competing phases of other formulas, which is within the functional's error, so it is taken as level with them, which narrows the chemical potentials' range or fixes them. From its element at 0 K, whatever else that would form, it costs 3.93 eV less.", "At a charge of +3 the defect can capture a hole from the valence-band top, which frees 2.07 eV. The atoms then move, by 2.2 amu^½ Å in mass-weighted distance, and give 1.04 eV to phonons, so the emission peaks at 1.02 eV. Of that relaxation, 0.43 eV is the correction for the cell's size, mostly for the ions' polarisation beyond it. The motion and its forces are only those within the cell. By the forces that set off that motion, the phonons' mean energy is 66 meV, and so the Huang–Rhys factor is 16. That makes the band 0.62 eV wide at half its height in the cold, and 0.67 eV at 300 K. The two states' parabolas cross 0.25 eV up, which is the classical barrier to capture without light. Any error in HSE06's gap passes into these energies. Stiff modes rule the phonons' mean energy, so the Huang–Rhys factor is a lower bound. This isn't the light of a transition within Ti's own d or f shells, which wasn't calculated. The hole is taken from its band's edge, though by this method it first traps itself in this crystal, by perhaps 0.25 eV, which would lower the zero-phonon line by as much. In our tests of an earlier version of this method in GaN, emission peaks were 0.15 to 0.9 eV too low, or 4 to 26% of its gap.", "Where Ti has a partly filled d or f shell, its levels are less sure, since r²SCAN misplaces such a shell.", "These further numbers aren't settled. By r²SCAN's own states, at +4, +3 and +2, without the trapped one, (+3/+2) lies 0.12 eV below the conduction-band bottom. A carrier in a wide orbital is counted from its band edge there, and moves with it from r²SCAN to HSE06. The energy of so spread an electron depends on the cell. At its one k-point, the perfect crystal's lowest empty level lies 0.97 eV above the conduction-band bottom.", "Whether a charge more negative than +2 is stable isn't known, since that turns on an energy that this method can't give.", "These numbers aren't settled, and are only for information. With the Fermi level at the valence-band top, the formation energy came out at −2.24 eV or less at a charge of +2, 0.68 eV or less at +1 and 3.68 eV or less at 0. A bound isn't a run's energy, but that of the next charge with a weakly bound carrier added.", "O₂ is taken as no richer than at 1000 K and 1 bar, and all else is at 0 K. With the Fermi level less than 1.77 eV above the valence-band top its energy is below zero, so it would form until it had pushed the Fermi level back.", "The size correction reaches 3.7 eV in the first supercell, so the energy at a charge of +4 is less sure. HSE06 often makes so wide a gap too narrow, by a few tenths of an eV or, in the widest, by over 2 eV, so levels may lie further from one edge or both than is given, and one just inside the true gap may be missed. The edges' error also passes into the formation energies of charged states, and of those with a shallow or localised carrier.", "The chemical potentials rest on energies at 0 K in r²SCAN, by our DFT code, of the elements, the host and any competing phases, each relaxed within its symmetry and searched for lower magnetic states in small cells. Those phases were picked from lists of known and predicted crystals by earlier calculations and learned potentials' estimates, so one may have been missed. Unmeasured cells that seem to be only the host with a little of the guest weren't counted.", "The potentials depend on a compound of which our lists have no measured structure. If it isn't really so stable, the defect would usually cost less."], "on HSE06": ["Our DFT code then relaxed the perfect cell and four of the defect's structures in HSE06, on the same lattice. The perfect cell's atoms moved by up to 0.01 Å, which gained 0.02 eV, and the defect's structures were given the same moves beforehand. The valence-band top and the gap of 3.06 eV are HSE06's by our DFT code for the crystal's own cell, whose atoms were relaxed likewise, but on a k-mesh and with its symmetry kept. That widened the gap by 0.03 eV.", "At each structure's end our DFT code searched for a lower electronic state, with the net spin free. The atoms were held in that search, so it can miss a state that is lower only once they have moved. For the states that count it found none more than 0.03 eV lower.", "With r²SCAN, VASP also relaxed the states that are stable or nearly so in a larger supercell, of 175 atoms whose images lie 12.8 Å apart, and corrected them likewise. That changed their energies by −0.36 eV at +4 and −0.27 eV at +3. HSE06 wasn't run in that cell, and its energies at those charges are given the same changes. Any other charge takes the change of the nearest one that was repeated without a trapped carrier. Where its own electron is spread and not trapped, that state takes the change of the one without it.", "As the Fermi level rises through the gap, the defect's charge seems to go from +4 to +3, then +2, then +1, then 0. (+4/+3) lies 2.50 eV above the valence-band top and 0.56 eV below the conduction-band bottom. (+3/+2) isn't settled: at a charge of +2, a further electron may well be held like the one before it, but this method can't show by how much. (+2/+1) isn't settled: at a charge of +2, a further electron may well be held like the one before it, but this method can't show by how much. (+1/0) isn't settled: at a charge of +1, a further electron may well be held like the one before it, but this method can't show by how much. It isn't known whether the defect can turn negative.", "Counting from the valence-band top, the study from r²SCAN's energies, in HSE06's gap of 3.03 eV on r²SCAN's structure, has (+4/+3) at 2.07 eV; (+3/+2) not settled; (+2/+1) not settled; (+1/0) not settled. That study's energy at a charge of +3 isn't plain r²SCAN's, whose self-interaction tends to spread a carrier. The trapped electron's energy is taken from its orbital, as calculated in the same structure without that carrier. Not all of that study's levels are settled.", "At a charge of +4, it has 5 O at 1.80 to 2.19 Å, and one Zn atom has moved 2.5 Å away from it. At a charge of +3, with one unpaired electron and 86% of the atoms' spin on one Ti, it has 5 O at 1.84 to 2.14 Å, and one Zn atom has moved 2.4 Å away from it.", "At a charge of +2 it can rearrange, but the best such structure that was found misses being stable by 0.32 eV where it comes nearest: it has 4 O at 1.87 to 2.15 Å.", "The defect's own relaxation in HSE06 gained 0.07 eV at +4, 0.03 eV at +3 and 0.08 eV at +2. With self-interaction taken out, the study in r²SCAN traps an electron 0.96 eV from the conduction-band bottom, at a charge of +3. Methods can differ by half an eV or more on such a carrier, even on one structure.", "At a charge of +3 the defect can capture a hole from the valence-band top, which frees 2.50 eV. The atoms then move, by 2.4 amu^½ Å in mass-weighted distance, and give 1.27 eV to phonons, so the emission peaks at 1.23 eV. Of that relaxation, 0.44 eV is the correction for the cell's size, mostly for the ions' polarisation beyond it. The motion and its forces are only those within the cell. By the forces that set off that motion, the phonons' mean energy is 68 meV, and so the Huang–Rhys factor is 19. That makes the band 0.69 eV wide at half its height in the cold, and 0.74 eV at 300 K. The two states' parabolas cross 0.30 eV up, which is the classical barrier to capture without light. Any error in HSE06's gap passes into these energies. Stiff modes rule the phonons' mean energy, so the Huang–Rhys factor is a lower bound. This isn't the light of a transition within Ti's own d or f shells, which wasn't calculated. This hybrid's light, as it's calculated here, wasn't checked against measurement.", "Where Ti has a partly filled d or f shell, its levels are less sure, since its starting structures and spins come from semilocal functionals, and a hybrid too can misplace such a shell.", "These further numbers aren't settled. By HSE06's own states, at +4, +3 and +2, (+3/+2) lies 0.07 eV inside the conduction band.", "HSE06 often makes so wide a gap too narrow, by a few tenths of an eV or, in the widest, by over 2 eV, so levels may lie further from one edge or both than is given, and one just inside the true gap may be missed."], "on DD-RSH-CAM": ["Our DFT code then relaxed the perfect cell and four of the defect's structures in DD-RSH-CAM, on the same lattice. The perfect cell's atoms moved by up to 0.02 Å, which gained 0.06 eV, and the defect's structures were given the same moves beforehand. The valence-band top and the gap of 4.49 eV are DD-RSH-CAM's by our DFT code for the crystal's own cell, whose atoms were relaxed likewise, but on a k-mesh and with its symmetry kept. That widened the gap by 0.06 eV. DD-RSH-CAM's share of exact exchange falls from 100% at short range to 24% at long range, which is the inverse of the crystal's electronic permittivity, and is half way between at 0.3 Å.", "A carrier that is widely spread in r²SCAN isn't shown to be localised in the hybrid. Such an electron's level is less sure, and for interstitial 3d metals in Si has come out too shallow. The levels beside a charge of +1 aren't settled.", "At each structure's end our DFT code searched for a lower electronic state, with the net spin free. The atoms were held in that search, so it can miss a state that is lower only once they have moved. For the states that count it found none more than 0.03 eV lower.", "With r²SCAN, VASP also relaxed the states that are stable or nearly so in a larger supercell, of 175 atoms whose images lie 12.8 Å apart, and corrected them likewise. That changed their energies by −0.36 eV at +4 and −0.27 eV at +3. DD-RSH-CAM wasn't run in that cell, and its energies at those charges are given the same changes. Any other charge takes the change of the nearest one that was repeated without a trapped carrier. Where its own electron is spread and not trapped, that state takes the change of the one without it.", "It takes more than one electron at once, but there the charge +2 lies 0.05 eV higher, so near that a negative U isn't shown. (+1/0) is shallow: no supercell had that charge, and a hydrogen-like model with a calculated band mass of 0.23 free-electron masses binds it by roughly 0.029 eV. No negative state was found to be stable in the gap.", "Counting from the valence-band top, the study from r²SCAN's energies, in HSE06's gap of 3.0 eV, has (+4/+3) at 2.07 eV; (+3/+2) not settled; (+2/+1) not settled; (+1/0) not settled. That puts (+4/+3) 0.96 eV below HSE06's conduction-band bottom. That study's energy at a charge of +3 isn't plain r²SCAN's, whose self-interaction tends to spread a carrier. The trapped electron's energy is taken from its orbital, as calculated in the same structure without that carrier. Not all of that study's levels are settled.", "At a charge of +4, it has 5 O at 1.80 to 2.19 Å, and one Zn atom has moved 2.5 Å away from it. At a charge of +3, with one unpaired electron and 88% of the atoms' spin on one Ti, it has 5 O at 1.84 to 2.13 Å, and one Zn atom has moved 2.4 Å away from it. At a charge of +2, it has 4 O at 1.86 to 2.15 Å.", "The defect's own relaxation in DD-RSH-CAM gained 0.15 eV at +4, 0.77 eV at +3 and 0.16 eV at +2. With self-interaction taken out, the study in r²SCAN traps an electron 0.96 eV from the conduction-band bottom, at a charge of +3. Methods can differ by half an eV or more on such a carrier, even on one structure.", "Of that relaxation, 0.41 eV is the correction for the cell's size, mostly for the ions' polarisation beyond it. The motion and its forces are only those within the cell. By the forces that set off that motion, the phonons' mean energy is 72 meV, and so the Huang–Rhys factor is 19. That makes the band 0.73 eV wide at half its height in the cold, and 0.78 eV at 300 K. The two states' parabolas cross 0.69 eV up, which is the classical barrier to capture without light. Any error in DD-RSH-CAM's gap passes into these energies. Stiff modes rule the phonons' mean energy, so the Huang–Rhys factor is a lower bound. This isn't the light of a transition within Ti's own d or f shells, which wasn't calculated. This hybrid's light, as it's calculated here, wasn't checked against measurement.", "Where Ti has a partly filled d or f shell, its levels are less sure, since its starting structures and spins come from semilocal functionals, and a hybrid too can misplace such a shell. No run was made at a charge of +1 and 0, so a deeper state there isn't ruled out. No run was made at a negative charge, since the search stops where PBEsol shows no level of the defect's own for more electrons, so such a state isn't ruled out.", "In our tests on oxides of Zn, Cd or main-group metals, DD-RSH-CAM's gap was usually wider than the measured one, in nine of them by 0.7 eV on average. So this gap may be too wide, and levels may lie nearer one edge or both than is given."]}, "run_times": ["HSE06 single point, with a search for lower states, in our DFT code, 2 runs (63 to 64 atoms): 171 to 335 s each on 8 vCPUs (AMD EPYC, Intel Xeon).", "HSE06 relaxation, with a search for lower states, in our DFT code, 5 runs (63 to 64 atoms): 124 to 1,688 s each on 8 vCPUs (AMD EPYC, Intel Xeon).", "HSE06 band edges of the host in our DFT code (7 atoms): 11 s on 16 vCPUs (AMD EPYC).", "HSE06 relaxation of the host's own cell in our DFT code (7 atoms): 36 s on 8 vCPUs (AMD EPYC).", "HSE06 band edges of the host in our DFT code (7 atoms): 19 s on 8 vCPUs (AMD EPYC).", "DD-RSH-CAM single point, with a search for lower states, in our DFT code, 2 runs (63 to 64 atoms): 156 to 296 s each on 8 vCPUs (AMD EPYC, Intel Xeon).", "DD-RSH-CAM relaxation, with a search for lower states, in our DFT code, 5 runs (63 to 64 atoms): 214 to 3,813 s each on 8 vCPUs (AMD EPYC, Intel Xeon).", "DD-RSH-CAM band edges of the host in our DFT code (7 atoms): 19 s on 16 vCPUs (AMD EPYC).", "DD-RSH-CAM relaxation of the host's own cell in our DFT code (7 atoms): 60 s on 8 vCPUs (AMD EPYC).", "DD-RSH-CAM band edges of the host in our DFT code (7 atoms): 63 s on 8 vCPUs (Intel Xeon).", "HSE06 single point of a reference in our DFT code (2 atoms): 37 s on 8 vCPUs (AMD EPYC).", "r²SCAN single point, with a search for lower states, in our DFT code, 3 runs (63 to 64 atoms): 30 to 86 s each on 8 vCPUs (AMD EPYC, Intel Xeon).", "r²SCAN single point of a reference in our DFT code (2 atoms): 6 s on 8 vCPUs (AMD EPYC)."]}